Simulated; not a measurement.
{"property": "adsorption energy", "adsorbate": "HexSH", "adsorbate_name": "hexanethiol", "adsorbate_formula": "C6H14S", "surface": "dried amorphous SiO₂, with strained, exposed Si and 1.4 free OH per nm²", "series": ["Adsorption of H2S and the thiols, RSH, on dried amorphous SiO₂, with strained, exposed Si and 1.4 free OH per nm², changing the group R", "Adsorption of HexSH on amorphous SiO₂, changing how the surface is ended"], "definition": "The energy of the slab with one adsorbate, less those of the relaxed clean slab and the free adsorbate, so that a negative one means binding. It has no zero-point, thermal or spin–orbit term.", "method": "Plane-wave PAW DFT, with a dipole correction and Gaussian smearing of 0.01 eV, extrapolated to none. r²SCAN+rVV10 relaxed the slabs at a cutoff of 570 eV with the Γ point. rev-vdW-DF2, RPBE-D3, HSE06-D3 and ωB97M-V are self-consistent single points on those structures, at 510 eV (570 for ωB97M-V). D3 is the dftd3 library's, with zero damping for RPBE and Becke–Johnson damping for HSE06. The free adsorbate is in a box, at Γ, relaxed from a conformer that the learned potential OrbMol chose. The DFT code's cutoffs are the middle of a smooth edge, and its single points have its search for lower electronic states. The slab's runs have no spin, and that with the adsorbate was tested for a magnetic state.", "slab": "The slab was cut from a glass that the learned potential PET-MAD-S 1.6 quenched from the melt, and that r²SCAN+rVV10 relaxed to zero stress. Its lower part is held, and the cut bonds there are capped with H or OH. That potential chose which silanols to condense, and annealed the top, and r²SCAN+rVV10 then chose among several forms. Its cell has 58 O, 29 Si and 8 H, and one adsorbate on one side, which is 0.69 per nm².", "search": "The learned potential PET-MAD with D3 and another learned potential proposed poses from 240 starts and 48 further moves. DFT took a few steps in 10 trials, and went on to relax 4. The search was for the whole molecule, and didn't look for its reactions, whose products may lie much lower. Starts were put in contact, so a barrier may lie between the gas and a structure here.", "known_errors": "Against 14 measured energies of small molecules on hydroxylated silica, r²SCAN+rVV10 failed our check. It missed them by 0.51 eV on average (95% of their mean), mostly binding too strongly, and changes between like cases by 0.30 eV (326%). The other methods' errors in the energies were 83% in rev-vdW-DF2, 78% in RPBE-D3, 101% in HSE06-D3 and 93% in ωB97M-V. All but one of those cases set a powder against the best site of a small patch of glass, which has deep hollows and strained Si. They leave out additions across a Si–O bond, by a rule made after the first results. On quartz, the one crystal, r²SCAN+rVV10's error was 5%. In 76 adsorptions of molecules on silicon and, less often, its oxide and nitride, mostly weak ones, the mean differences from our values corrected to CCSD(T) were 8% (0.05 eV) for r²SCAN+rVV10, 10% for rev-vdW-DF2, 12% for ωB97M-V, 15% for RPBE-D3 and 17% for HSE06-D3. In 70 random cases, two searches that were at least as thorough as this one differed by over 0.05 eV in five (by up to 1.2 eV, or about 50%), and in a sixth only one of them found a minimum with the molecule whole. So a lower structure is missed in a few per cent or more. In 25 cases, 1.3 to 2 times the area moved the energy by 0.02 eV on average (1%), and 0.19 at most. In 27 cases on nine crystalline faces, a slab half as thick again moved it by 0.01 eV on average (1%) and 0.08 at most, but on rutile TiO₂(110) the thickness moved it by up to 0.3 eV (12%). ", "notes": ["This is one patch of 1.5 nm² of one glass, whose sites differ from each other and from other patches'. It has strained small rings, and hollows about 5 Å deep. Its two silanols are a vicinal pair, with no hydrogen bond. One top Si is strongly flattened, and may be unusually reactive.", "The energies here count from a higher, metastable form."], "in_r²SCAN+rVV10": {"geometry": {"about": "A bond here is a distance within 0.4 Å of the sum of two covalent radii, or 0.3 Å with H.", "binding": "Its S is bonded to 1 Si of the surface.", "bonds_to_the_surface": {"adsorbate S (which had bonds to 1 C and 1 H) to surface Si (which had bonds to 4 O)": {"ang": [2.34], "bond_index_ICOBI": [0.54]}}, "height_of_its_lowest_C_over_the_outermost_O_ang": -0.28, "its_most_changed_bonds_free_and_adsorbed_ang": {"S–C": [[1.823, 1.834]]}, "angles_free_and_adsorbed_deg": {"at its bonded S": [[96.6], [97.3]]}, "largest_move_in_the_slab_but_for_H_ang": {"O": 0.33}, "shortest_distance_to_its_periodic_images_ang": 6.39}, "parts_of_the_energy_eV": {"straining_the_slab": 0.82, "straining_the_adsorbate": 0.13, "between_its_periodic_images_without_the_slab": -0.01, "joining_the_two_in_those_shapes": -2.21}, "rVV10's_term_within_the_whole_eV": -0.53, "bader_charges_e": {"net_on_the_adsorbate's_atoms": 0.11, "at_its_closest_bonds_before_and_after": {"adsorbate S (which had bonds to 1 C and 1 H)": [0.0, -0.12], "surface Si (which had bonds to 4 O)": [3.31, 3.27]}}, "dipole_of_the_free_adsorbate_debye": 1.62, "shift_of_the_vacuum_level_on_adsorption_eV": -0.7, "other_relaxed_structures": [{"binding": "No atom of it is within bonding distance of the surface. It accepts 1 hydrogen bond.", "energy_from_the_same_zero_eV": -0.93}], "structure": {"about": "In Å, from the slab's nearest atom, with z along the outward normal.", "cell_ang": [[12.048, 0.0, 0.0], [-0.184, 12.041, 0.0], [0.0, 0.0, 34.0]], "adsorbate": ["C 4.30 -0.07 -0.46", "C 3.68 -1.14 0.44", "C 2.74 -2.07 -0.32", "C 2.06 -3.11 0.57", "C 0.92 -2.54 1.41", "C -0.39 -2.42 0.65", "S -1.30 -4.01 0.59", "H 5.06 0.51 0.06", "H 3.54 0.62 -0.82", "H 4.76 -0.53 -1.35", "H 3.16 -0.65 1.27", "H 4.48 -1.75 0.89", "H 1.99 -1.47 -0.85", "H 3.32 -2.57 -1.10", "H 2.81 -3.56 1.23", "H 1.69 -3.93 -0.06", "H 1.19 -1.54 1.75", "H 0.76 -3.13 2.32", "H -1.11 -1.74 1.13", "H -0.25 -2.11 -0.39", "H -0.25 -4.79 0.28"], "nearest_atoms_of_the_slab": ["H 0.00 0.00 0.00", "Si -2.30 -3.92 -1.53", "O -1.32 -2.93 -2.47", "O -1.35 -5.30 -1.96", "O 2.45 -2.49 -3.66", "O 3.36 -4.81 -2.62", "O -3.01 -2.47 -0.91", "O 2.10 0.20 -3.21", "O 2.29 2.85 -2.17", "O 6.51 -2.82 -1.01", "O 0.41 0.87 -0.02", "O 7.33 -1.29 -2.81", "O 8.00 -0.15 -0.66", "O 7.57 2.34 -0.33", "Si 7.71 -1.66 -1.28", "Si 2.38 -4.12 -3.73", "Si 1.54 1.74 -3.13", "O -3.81 -4.76 -1.39", "Si 1.71 -1.11 -4.13", "O 2.98 -6.90 -1.02", "O 5.37 -5.30 -0.99", "Si -0.17 -5.76 -3.00", "O 0.85 -4.57 -3.42", "O 0.79 -6.94 -2.42", "Si 4.13 -6.02 -1.85", "Si -1.24 -2.19 -3.89", "O 0.11 -1.31 -4.02", "Si 8.53 1.33 -1.15"]}}, "orbital_levels_from_the_vacuum_eV": {"about": "A thin slab's edges differ from a thick crystal's, and may be those of either face. An empty level within 1.2 eV of the vacuum is left out.", "r²SCAN+rVV10": {"clean_slab_over_the_whole_zone": {"highest_filled": -8.0, "lowest_empty": -2.19}, "free_adsorbate": {"highest_filled": -5.74}, "with_the_adsorbate_on_the_mesh": {"highest_filled": -7.0, "lowest_empty": -1.56, "shares_of_those_on_the_adsorbate": [0.01, 0.37]}}, "HSE06": {"clean_slab_over_the_whole_zone": {"highest_filled": -8.93, "lowest_empty": -2.01}, "free_adsorbate": {"highest_filled": -6.36}, "with_the_adsorbate_on_the_mesh": {"highest_filled": -7.9, "lowest_empty": -1.32, "shares_of_those_on_the_adsorbate": [0.01, 0.26]}}}, "runs_below": "They are those on the slab with its adsorbate, and any that ran out of memory. The references' had like inputs, and are left out with their warnings. The first steps were stopped after six on purpose, which the DFT code can call a failure.", "run_times": ["run in the DFT code that needed more memory, 5 runs: 40 to 787 s each on 8 vCPUs (AMD EPYC, Intel Xeon).", "relaxations with a learned potential, and not DFT (116 atoms): 17 s on one shared H100.", "search for poses with the learned potential PET-MAD-S 1.6.0 and D3 (116 atoms): 925 s on 16 vCPUs (Intel Xeon).", "r²SCAN+rVV10 first steps from several poses in the DFT code, 3 runs (116 atoms): 259 to 529 s each on 8 vCPUs (Intel Xeon).", "r²SCAN+rVV10 relaxation, 4 runs (116 atoms): 56 to 434 s each on 8 vCPUs (AMD EPYC, Intel Xeon).", "r²SCAN+rVV10 single point, 3 runs (116 atoms): 113 to 417 s each on 16 vCPUs (Intel Xeon).", "rev-vdW-DF2 and RPBE single points (116 atoms): 104 s on 8 vCPUs (Intel Xeon).", "HSE06 single point (116 atoms): 703 s on 8 vCPUs (Intel Xeon).", "ωB97M-V single point (116 atoms): 1,002 s on 16 vCPUs (Intel Xeon)."]}